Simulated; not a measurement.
{"formula": "SrCeInBr6", "space_group": "P-31c", "property": "magnetic ground state among collinear orders", "method": {"name": "r²SCAN+U (U = 1 eV on Ce)", "program": "dft", "known_error": "On oxides and halides of Ce and uranium we have tested it on only two measured magnets, which are too few to give its error."}, "notes": ["The moments are spins alone, and a site's is that within a sphere whose radius is about 0.4 of its atom's shortest bond.", "In our tests on UO₂, CeO₂ and CeF₃, the gap in r²SCAN+U was about 1 to 3 eV too narrow (against the measured gaps in Chen and Kaltsoyannis, J. Phys. Chem. C 126, 11426, 2022; Lukens et al., Chemical Science, 2023; and Itoh et al., Journal of Luminescence, 2009)."], "caution": "Some of these results are doubtful; see the notes after them.", "structure": {"cell": {"a": 7.782, "c": 13.687}, "sites": [["Sr", "2c", "1/3", "2/3", 0.25], ["Ce", "2d", "2/3", "1/3", 0.25], ["In", "2b", 0, 0, 0], ["Br", "12i", 0.0123, 0.3677, 0.6291]], "relaxed_in": "r²SCAN+U (U = 1 eV on Ce)", "starting_structure": "a calculated one from the Alexandria database"}, "values": {"magnetic_order": "ferromagnetic", "kind_of_order_is_decided_in_this_method": false, "net_moment_μB_per_formula_unit": 1.0, "magnetisation_T": 0.032, "site_moments_μB": {"Ce": 1.01}}, "ground_state": {"method": "r²SCAN+U", "program": "dft", "energy_above_hull_meV_per_atom": 38}, "notes_on_the_results": {"notes": ["The magnetic order is undecided, since the lowest states are too close to rank with confidence. One of them has opposed spins and no net moment, and the values are for another. The spins lie 7.8 Å or more apart and hardly couple, so they would be paramagnetic at all but the lowest temperatures.", "This is the lowest state found from seven collinear starts. With the full k-points, and relaxed only where that promised a gain, the best other state, in which the share of Ce–Ce pairs that are opposed is none at 7.78 Å and all at 8.19 Å, lies within 0.1 meV per Ce of it.", "The electrons with a U may settle in several states, and this is the lowest that a search found in this cell. The moment on Ce is the spin alone, without the orbital moment, which opposes the spin and is usually larger. A run that starts from free atoms' orbitals, with high parallel spins, ends instead in another insulating state. That lies 24 meV per atom above the lowest state that a search of the orbitals finds, with both on a starting guess that a learned potential had relaxed and DFT hadn't."]}}